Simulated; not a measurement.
{"formula": "La4RhSn", "space_group": "P2_1/m", "property": "Mössbauer parameters", "of": {"nucleus": "119Sn"}, "method": {"name": "r²SCAN", "program": "dft", "known_error": "These runs use the DFT code's usual PAW data, as the ground state did."}, "notes": ["The parameters are for atoms at rest. Velocities are for the γ ray of 23.87 keV. The splitting has the sign of eQVzz, for the excited level's tabulated quadrupole moment Q of −132 mb (Stone, IAEA, INDC(NDS)-0833, 2021).", "The hyperfine field rests on the calculated magnetic order, leaves out its orbital and dipolar parts, and isn't given as a value. At Sb in Pd₂MnSb it was 15% too large (Phys. Rev. C 13, OSTI 7362589).", "The isomer shift is against CaSnO₃ or SnO₂, from the density at the nucleus by a straight line that is fitted to the measured shifts of 27 sites. How well it ranks similar crystals hasn't been tested.", "Spin–orbit coupling is left out, which can move the gradients at and beside Sn. In our tests it moved some heavy elements' by next to nothing, and Bi's in Bi₂Se₃ by over half.", "The gradients are those of the magnetic state, whose order, uneven filling of the orbitals or slight distortion can give a site a gradient or an asymmetry that the structure's symmetry forbids."], "caution": "The crystal's structure or ground state is in some doubt; see the notes after the results.", "values": {"sites": {"Sn": {"isomer_shift_mm_per_s": 1.91, "quadrupole_splitting_mm_per_s": 0.71, "Vzz_1e21_V_per_m2": -7.97, "asymmetry": 0.71, "Vzz_axis": "at 32° to its shortest bond (to La)", "contact_hyperfine_field_T": null}}}, "structure": {"cell": {"a": 6.432, "b": 7.209, "c": 8.431, "beta": 95.82}, "sites": [["La", "2e", 0.0977, 0.25, 0.0632], ["La", "2e", 0.8408, 0.25, 0.6231], ["La", "4f", 0.3961, 0.5044, 0.7778], ["Rh", "2e", 0.6695, 0.25, 0.9383], ["Sn", "2e", 0.2843, 0.25, 0.4425]], "relaxed_in": "r²SCAN", "starting_structure": "a calculated one from the Alexandria database"}, "ground_state": {"method": "r²SCAN", "program": "dft", "energy_above_hull_meV_per_atom": 66, "magnetic_order": "antiferromagnetic"}, "notes_on_the_results": {"notes": ["At Sn the calculation gives a contact hyperfine field of size 0.7 T.", "By Löwdin's projections in the DFT code, Sn's valence shell holds 1.42 s and 3.15 p electrons, of which the p orbital along the axis of Vzz holds 1.04 electrons, and the two across it 1.06 each on average. These counts move charge from anions to cations, so they compare only between sites with like neighbours, and to about 0.03 electron. In our tests an imbalance of under 0.2 electron followed the gradient poorly. In a few test crystals an s electron was worth about +3.6 mm/s of shift, and a p electron −0.4.", "The remaining notes are on the crystal's structure and ground state.", "DFT often gives a metal weak moments that the real one lacks, so this one's may not be real."]}, "run_times": {"this_property": ["r²SCAN single point with electric field gradients (12 atoms, 480 k-points, spin-polarised): 8.7 min on 16 vCPUs (Intel Xeon).", "r²SCAN single point with electric field gradients on a coarser k-mesh as a check (12 atoms, 240 k-points, spin-polarised): 5.9 min on 16 vCPUs (Intel Xeon).", "r²SCAN single point, 2 runs (12 atoms, 240 k-points, spin-polarised): 2.9 to 5.5 min each on 16 vCPUs (AMD EPYC).", "Together these used 6.1 vCPU-hours."]}}